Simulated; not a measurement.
{"formula": "LaGaO3", "space_group": "Pnma", "property": "how the gap and the moments change with volume and pressure", "method": {"name": "a calculation under pressure, starting from the crystal as relaxed in LDA", "program": "our DFT code", "run_in": "LDA", "as_run": ["Our DFT code calculated the response to pressure, in LDA."], "in_general": "The crystal is held at 2% less and more volume, or 1% if its gap is narrow, with its shape and atoms relaxed, in the ground state's own method and magnetic order. The gap is that method's own, and not a hybrid's. No slope counts where the two sides differ widely, as when another band edge or spin state takes over. Our DFT code or VASP gives each cell's forces, stress, moments and levels. Our DFT code relaxes the atoms, and our own scripts do so for VASP, whose stress they correct for its cutoff. They also choose the cells and take differences."}, "notes": ["Our DFT code calculated the response to pressure, in LDA.", "These calculations were built for searches that have targets. A number that is said to meet or count for no target, or not to be judged, is one that we don't rely on."], "caution": "Some of these results are doubtful; see the notes after them.", "values": {"gap's_slope_with_the_logarithm_of_the_volume_in_eV": null, "gap's_slope_with_pressure_in_meV_per_GPa": null, "least_direct_gap's_slope_with_the_logarithm_of_the_volume_in_eV": null, "growth_of_the_moments_for_1%_more_volume_in_%": null, "bulk_modulus_under_hydrostatic_pressure_in_GPa": 186}, "structure": {"cell": {"a": 5.431, "b": 7.681, "c": 5.458}, "sites": [["La", "4c", 0.0228, 0.25, 0.4942], ["Ga", "4a", 0, 0, 0], ["O", "4c", -0.0092, 0.25, 0.9292], ["O", "8d", 0.2248, 0.5382, 0.7254]], "relaxed_in": "LDA", "starting_structure": "a measured one from the Crystallography Open Database"}, "notes_on_the_results": {"notes": ["Under pressure: with 2% less and more volume (steps of 0.02 in ln V), and the shape and atoms relaxed, the pressure changes by +3.88 and −3.54 GPa, which is a bulk modulus of 186 GPa. Each 1% of volume changes a by 0.41%, b by 0.38% and c by 0.21%.", "The LDA gap changes by +142 meV when squeezed and by −192 meV when stretched. Those make no single slope. The squeezed side alone gives a dE/d ln V of −7.10 eV and the stretched side −9.62, and neither counts for a target.", "The least direct gap changes by +111 meV when squeezed and by −192 meV when stretched. Those make no single slope. The squeezed side alone gives a dE/d ln V of −5.55 eV and the stretched side −9.59, and neither counts for a target."]}, "run_times": {"this_calculation": ["Our DFT code, LDA relaxation in a fixed cell, 6 runs (20 atoms, 200 k-points): from 7 s (1 step) to 59 s (5 steps) on 16 vCPUs, summing to 2.9 min.", "Our DFT code, LDA single point with band energies, 3 runs (20 atoms, 36 k-points, bands at 55 k-points): 10 to 11 s each on 4 vCPUs (AMD EPYC), summing to 32 s.", "Together these used 49 vCPU-minutes."]}}